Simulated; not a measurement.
{"pair": "Be–Cl", "atomic_numbers": [4, 17], "series": ["Short-range repulsion between Be and another atom", "Short-range repulsion between Cl and another atom"], "about": "The energy of two neutral atoms as they're pushed together, over that of the separate atoms in the same method. It sets how an ion scatters and slows in plasma etching, sputtering and implantation. Each value is that of the lowest electronic state found with the nuclei at rest. A real collision can be too fast to stay in that state, and can eject electrons, and in a solid the neighbours change the last few eV.", "method": "All-electron calculations in PySCF, spin-unrestricted, with scalar relativity (spin-free X2C), Gaussian nuclei, density fitting and no spin–orbit coupling. The basis is Dyall's uncontracted all-electron triple-zeta one, to which we added even-tempered diffuse functions, and d and f functions in its gaps. It has no counterpoise correction. Of the functionals, r²SCAN is the main one, and only ωB97M-V has a term for dispersion.", "search": "At each distance r²SCAN searched the spins and the numbers of filled σ, π, δ and φ orbitals, in the like double-zeta basis, with real orbitals and the symmetry C2v. It moved one electron at a time, tried the neighbouring distances' configurations and orbitals, and tried opposite spins on the two atoms. The other methods ranked up to twelve of its configurations within 2 eV of its lowest, in that basis. Its own lowest few and each of theirs were then run in the triple-zeta basis, where each method gives its lowest. They all start from r²SCAN's orbitals, so they can miss a state that it puts higher or lacks, as where Hartree–Fock would part the two spins further, or slide into another of the same symmetry. No solution's stability was tested, so one may be a saddle point, and too high. For each free atom, up to eight within 2 eV were run in every method. A d-block atom was also run from every high-spin filling of its s and d orbitals, and of their hybrids. Under about 100 eV, Hartree–Fock then made a like search of its own for the pair, and gives the lower of its two results. MP2 and CCSD(T) weren't run on that search's states.", "correlated_methods": "CCSD(T) is unrestricted MP2 in the triple-zeta basis, plus the difference between CCSD(T) and MP2 in the double-zeta one, without its highest empty orbitals. For the pair it's the lowest over the configurations that are lowest in r²SCAN, ωB97M-V or MP2. A run with an amplitude over 0.6 has broken down, and isn't counted, for the pair or for an atom. CCSD(T) also needs the same Hartree–Fock determinant in both bases. So under 100 eV it isn't given where a jump in the difference between their MP2 correlation energies suggests otherwise, as at about 0.2% of points. MP2 and CCSD(T) correlate all 21 electrons.", "formulas": "ZBL, Kr–C and Molière aren't calculations of this pair. They're the general screened Coulomb formulas that simulators of sputtering and implantation use, with the last two on Firsov's screening length, as in SDTrimSP's manual (Mutzke et al., report IPP 2019-02).", "numerical_checks": "A sample of 89 pairs was searched again, about twice as widely. Atoms with open d shells are the hardest to search, and there is one such atom in 39 of those pairs, and two in 14. Of the sample's 1845 distances, the second search was over 0.05 eV lower at 5 (at worst by 0.08 eV, for Mg–La at 2.2 Å, or 4% of its energy of 2.11 eV), and the first at 4 (at worst by 0.12 eV, for Br–Zr at 2 Å, or 7.1% of its energy of -1.67 eV). At 24 test geometries of 12 pairs, a much finer grid, exact integrals on the same density, and dropping fewer nearly dependent functions each moved r²SCAN's repulsion by at most 0.004 eV, and at most 0.7%.", "lab_check": "This sort of pair hasn't been checked against measurements, which we have only for pairs of noble gases. Pairs of noble gases missed our check against 26 curves of 14 pairs, which were fitted to the scattering of fast beams between 1954 and 1974, and mostly come from one review (Leonas, Sov. Phys. Usp. 15, 266 (1973)). At the middles of those curves, from 0.4 to 78 eV, r²SCAN's closest approach is off by a mean 5.4% (the mark was 5%, the signed mean is +3.7% and the worst 13%), CCSD(T)'s by 5.4% and the ZBL formula's by 9.7%. In its changes between pairs, of a mean 0.61 Å, r²SCAN is off by 21% (the mark was a third), with the right sign in 219 of the 222 over 0.1 Å.", "free_atoms_in_r²SCAN": {"Be": {"spin": 0, "highest_filled_level_eV": -5.75}, "Cl": {"spin": 1, "highest_filled_level_eV": -8.44}}, "energies_eV": [{"distance_Å": 0.07, "r²SCAN": 8842.0, "LDA": 8839.1, "PBE0": 8842.4, "ωB97M-V": 8844.5, "Hartree–Fock": 8847.1, "MP2": 8843.6, "CCSD(T)": 8844.0, "ZBL": 8583.1, "Kr–C": 8941.6, "Molière": 8505.4}, {"distance_Å": 0.1, "r²SCAN": 5259.9, "LDA": 5256.5, "PBE0": 5259.8, "ωB97M-V": 5261.5, "Hartree–Fock": 5264.1, "MP2": 5260.5, "CCSD(T)": 5261.1, "ZBL": 5067.6, "Kr–C": 5310.6, "Molière": 5064.6}, {"distance_Å": 0.125, "r²SCAN": 3707.7, "LDA": 3703.8, "PBE0": 3707.3, "ωB97M-V": 3708.4, "Hartree–Fock": 3711.6, "MP2": 3707.6, "CCSD(T)": 3708.2, "ZBL": 3555.5, "Kr–C": 3742.4, "Molière": 3576.5}, {"distance_Å": 0.15, "r²SCAN": 2751.6, "LDA": 2747.5, "PBE0": 2751.2, "ωB97M-V": 2752.1, "Hartree–Fock": 2755.5, "MP2": 2751.5, "CCSD(T)": 2752.1, "ZBL": 2617.2, "Kr–C": 2768.8, "Molière": 2650.0}, {"distance_Å": 0.2, "r²SCAN": 1684.4, "LDA": 1680.1, "PBE0": 1684.3, "ωB97M-V": 1685.1, "Hartree–Fock": 1689.2, "MP2": 1685.2, "CCSD(T)": 1685.8, "ZBL": 1555.7, "Kr–C": 1668.3, "Molière": 1601.1}, {"distance_Å": 0.25, "r²SCAN": 1118.0, "LDA": 1113.8, "PBE0": 1118.1, "ωB97M-V": 1118.8, "Hartree–Fock": 1122.9, "MP2": 1119.1, "CCSD(T)": 1119.8, "ZBL": 1001.6, "Kr–C": 1093.1, "Molière": 1054.9}, {"distance_Å": 0.3, "r²SCAN": 769.4, "LDA": 765.6, "PBE0": 769.3, "ωB97M-V": 769.9, "Hartree–Fock": 773.2, "MP2": 770.0, "CCSD(T)": 770.5, "ZBL": 679.8, "Kr–C": 756.5, "Molière": 737.7}, {"distance_Å": 0.35, "r²SCAN": 540.7, "LDA": 537.4, "PBE0": 540.8, "ωB97M-V": 541.3, "Hartree–Fock": 543.9, "MP2": 541.2, "CCSD(T)": 541.6, "ZBL": 479.4, "Kr–C": 544.1, "Molière": 539.1}, {"distance_Å": 0.4, "r²SCAN": 387.8, "LDA": 384.9, "PBE0": 387.8, "ωB97M-V": 388.3, "Hartree–Fock": 390.6, "MP2": 388.2, "CCSD(T)": 388.7, "ZBL": 348.2, "Kr–C": 402.6, "Molière": 407.2}, {"distance_Å": 0.45, "r²SCAN": 284.2, "LDA": 281.6, "PBE0": 284.3, "ωB97M-V": 284.7, "Hartree–Fock": 286.9, "MP2": 284.5, "CCSD(T)": 285.0, "ZBL": 259.1, "Kr–C": 304.6, "Molière": 315.6}, {"distance_Å": 0.5, "r²SCAN": 213.2, "LDA": 210.7, "PBE0": 213.4, "ωB97M-V": 213.8, "Hartree–Fock": 215.7, "MP2": 213.5, "CCSD(T)": 214.0, "ZBL": 196.6, "Kr–C": 234.7, "Molière": 249.5}, {"distance_Å": 0.6, "r²SCAN": 129.1, "LDA": 126.8, "PBE0": 129.1, "ωB97M-V": 129.4, "Hartree–Fock": 130.9, "MP2": 129.1, "CCSD(T)": 129.5, "ZBL": 118.8, "Kr–C": 145.3, "Molière": 163.1}, {"distance_Å": 0.7, "r²SCAN": 84.01, "LDA": 82.22, "PBE0": 84.0, "ωB97M-V": 84.31, "Hartree–Fock": 85.64, "MP2": 84.1, "CCSD(T)": 84.42, "ZBL": 75.46, "Kr–C": 93.99, "Molière": 111.1}, {"distance_Å": 0.8, "r²SCAN": 56.1, "LDA": 54.61, "PBE0": 56.09, "ωB97M-V": 56.39, "Hartree–Fock": 57.62, "MP2": 56.2, "CCSD(T)": 56.55, "ZBL": 49.77, "Kr–C": 62.96, "Molière": 77.84}, {"distance_Å": 0.9, "r²SCAN": 36.31, "LDA": 35.01, "PBE0": 36.3, "ωB97M-V": 36.59, "Hartree–Fock": 37.77, "MP2": 36.34, "CCSD(T)": 36.75, "ZBL": 33.8, "Kr–C": 43.37, "Molière": 55.6}, {"distance_Å": 1.0, "r²SCAN": 21.97, "LDA": 20.84, "PBE0": 21.97, "ωB97M-V": 22.26, "Hartree–Fock": 23.34, "MP2": 21.96, "CCSD(T)": 22.42, "ZBL": 23.49, "Kr–C": 30.57, "Molière": 40.3}, {"distance_Å": 1.1, "r²SCAN": 12.02, "LDA": 11.08, "PBE0": 12.06, "ωB97M-V": 12.35, "Hartree–Fock": 13.28, "MP2": 12.01, "CCSD(T)": 12.5, "ZBL": 16.64, "Kr–C": 21.96, "Molière": 29.53}, {"distance_Å": 1.2, "r²SCAN": 5.398, "LDA": 4.632, "PBE0": 5.484, "ωB97M-V": 5.774, "Hartree–Fock": 6.556, "MP2": 5.413, "CCSD(T)": 5.916, "ZBL": 11.98, "Kr–C": 16.02, "Molière": 21.83}, {"distance_Å": 1.3, "r²SCAN": 1.14, "LDA": 0.511, "PBE0": 1.26, "ωB97M-V": 1.555, "Hartree–Fock": 2.207, "MP2": 1.181, "CCSD(T)": 1.692, "ZBL": 8.738, "Kr–C": 11.84, "Molière": 16.26}, {"distance_Å": 1.4, "r²SCAN": -1.513, "LDA": -2.036, "PBE0": -1.367, "ωB97M-V": -1.067, "Hartree–Fock": -0.52, "MP2": -1.446, "CCSD(T)": -0.931, "ZBL": 6.454, "Kr–C": 8.851, "Molière": 12.18}, {"distance_Å": 1.5, "r²SCAN": -3.095, "LDA": -3.538, "PBE0": -2.93, "ωB97M-V": -2.628, "Hartree–Fock": -2.158, "MP2": -3.005, "CCSD(T)": -2.49, "ZBL": 4.82, "Kr–C": 6.675, "Molière": 9.178}], "closest_approach": {"about": "The turning point of a head-on collision with that energy in the centre-of-mass frame, by interpolating each method's energies.", "values": [{"energy_eV": 1, "distance_Å": {"r²SCAN": 1.304, "LDA": 1.285, "PBE0": 1.308, "ωB97M-V": 1.317, "Hartree–Fock": 1.338, "MP2": 1.306, "CCSD(T)": 1.322, "ZBL": 2.104, "Kr–C": 2.233, "Molière": 2.329}, "formulas'_errors_in_%_of_r²SCAN's_distance": {"ZBL": 61.3, "Kr–C": 71.2, "Molière": 78.6}, "of_the_methods_but_Hartree–Fock": {"spread_in_%_of_r²SCAN's_distance": 2.8, "against_ZBL": "all stop the atoms closer together"}}, {"energy_eV": 3, "distance_Å": {"r²SCAN": 1.251, "LDA": 1.234, "PBE0": 1.253, "ωB97M-V": 1.26, "Hartree–Fock": 1.278, "MP2": 1.251, "CCSD(T)": 1.264, "ZBL": 1.67, "Kr–C": 1.798, "Molière": 1.909}, "formulas'_errors_in_%_of_r²SCAN's_distance": {"ZBL": 33.6, "Kr–C": 43.8, "Molière": 52.7}, "of_the_methods_but_Hartree–Fock": {"spread_in_%_of_r²SCAN's_distance": 2.4, "against_ZBL": "all stop the atoms closer together"}}, {"energy_eV": 10, "distance_Å": {"r²SCAN": 1.126, "LDA": 1.114, "PBE0": 1.127, "ωB97M-V": 1.131, "Hartree–Fock": 1.144, "MP2": 1.126, "CCSD(T)": 1.133, "ZBL": 1.257, "Kr–C": 1.358, "Molière": 1.47}, "formulas'_errors_in_%_of_r²SCAN's_distance": {"ZBL": 11.6, "Kr–C": 20.5, "Molière": 30.5}, "of_the_methods_but_Hartree–Fock": {"spread_in_%_of_r²SCAN's_distance": 1.7, "against_ZBL": "all stop the atoms closer together"}}, {"energy_eV": 30, "distance_Å": {"r²SCAN": 0.94, "LDA": 0.932, "PBE0": 0.94, "ωB97M-V": 0.942, "Hartree–Fock": 0.95, "MP2": 0.94, "CCSD(T)": 0.943, "ZBL": 0.932, "Kr–C": 1.006, "Molière": 1.095}, "formulas'_errors_in_%_of_r²SCAN's_distance": {"ZBL": -0.8, "Kr–C": 7.0, "Molière": 16.5}, "of_the_methods_but_Hartree–Fock": {"spread_in_%_of_r²SCAN's_distance": 1.2, "against_ZBL": "they disagree on the sign"}}, {"energy_eV": 100, "distance_Å": {"r²SCAN": 0.658, "LDA": 0.654, "PBE0": 0.658, "ωB97M-V": 0.659, "Hartree–Fock": 0.662, "MP2": 0.658, "CCSD(T)": 0.659, "ZBL": 0.637, "Kr–C": 0.685, "Molière": 0.729}, "formulas'_errors_in_%_of_r²SCAN's_distance": {"ZBL": -3.2, "Kr–C": 4.1, "Molière": 10.7}, "of_the_methods_but_Hartree–Fock": {"spread_in_%_of_r²SCAN's_distance": 0.9, "against_ZBL": "all stop the atoms farther apart"}}, {"energy_eV": 300, "distance_Å": {"r²SCAN": 0.441, "LDA": 0.4395, "PBE0": 0.4411, "ωB97M-V": 0.4413, "Hartree–Fock": 0.4425, "MP2": 0.4412, "CCSD(T)": 0.4415, "ZBL": 0.4247, "Kr–C": 0.4529, "Molière": 0.4605}, "formulas'_errors_in_%_of_r²SCAN's_distance": {"ZBL": -3.7, "Kr–C": 2.7, "Molière": 4.4}, "of_the_methods_but_Hartree–Fock": {"spread_in_%_of_r²SCAN's_distance": 0.4, "against_ZBL": "all stop the atoms farther apart"}}, {"energy_eV": 1000, "distance_Å": {"r²SCAN": 0.2645, "LDA": 0.264, "PBE0": 0.2645, "ωB97M-V": 0.2646, "Hartree–Fock": 0.2651, "MP2": 0.2647, "CCSD(T)": 0.2647, "ZBL": 0.2502, "Kr–C": 0.2615, "Molière": 0.257}, "formulas'_errors_in_%_of_r²SCAN's_distance": {"ZBL": -5.4, "Kr–C": -1.1, "Molière": -2.8}, "of_the_methods_but_Hartree–Fock": {"spread_in_%_of_r²SCAN's_distance": 0.3, "against_ZBL": "all stop the atoms farther apart"}}, {"energy_eV": 3000, "distance_Å": {"r²SCAN": 0.1424, "LDA": 0.1423, "PBE0": 0.1424, "ωB97M-V": 0.1424, "Hartree–Fock": 0.1425, "MP2": 0.1424, "CCSD(T)": 0.1424, "ZBL": 0.1385, "Kr–C": 0.143, "Molière": 0.1393}, "formulas'_errors_in_%_of_r²SCAN's_distance": {"ZBL": -2.8, "Kr–C": 0.4, "Molière": -2.2}, "of_the_methods_but_Hartree–Fock": {"spread_in_%_of_r²SCAN's_distance": 0.1, "against_ZBL": "all stop the atoms farther apart"}}]}, "momentum_transfer_cross_section": {"about": "The classical scattering integral of 1 − cos θ over the impact area, at that energy in the centre-of-mass frame, by our own quadrature. A calculated curve counts only where it's positive, so the pair's attraction is left out. The nuclear stopping is the energy that the moving atom loses to one at rest, integrated over the impact area, and so is that area times half its loss in a head-on collision. It's for the elements' mean masses, and leaves out electronic stopping.", "values": [{"energy_eV": 100, "area_Å²": {"r²SCAN": 1.81, "LDA": 1.78, "PBE0": 1.81, "ωB97M-V": 1.81, "Hartree–Fock": 1.84, "MP2": 1.81, "CCSD(T)": 1.82, "ZBL": 1.65, "Kr–C": 1.92, "Molière": 2.23}, "formulas'_errors_in_%_of_r²SCAN's_area": {"ZBL": -8.9, "Kr–C": 5.8, "Molière": 23.2}, "nuclear_stopping": {"Be on Cl": {"energy_in_the_laboratory_eV": 125, "eV_Å²": {"r²SCAN": 73.4, "ZBL": 66.8}}, "Cl on Be": {"energy_in_the_laboratory_eV": 493, "eV_Å²": {"r²SCAN": 289.0, "ZBL": 263.0}}}}, {"energy_eV": 300, "area_Å²": {"r²SCAN": 0.838, "LDA": 0.83, "PBE0": 0.838, "ωB97M-V": 0.839, "Hartree–Fock": 0.846, "MP2": 0.839, "CCSD(T)": 0.84, "ZBL": 0.774, "Kr–C": 0.889, "Molière": 0.965}, "formulas'_errors_in_%_of_r²SCAN's_area": {"ZBL": -7.7, "Kr–C": 6.1, "Molière": 15.2}, "nuclear_stopping": {"Be on Cl": {"energy_in_the_laboratory_eV": 376, "eV_Å²": {"r²SCAN": 102.0, "ZBL": 94.1}}, "Cl on Be": {"energy_in_the_laboratory_eV": 1480, "eV_Å²": {"r²SCAN": 401.0, "ZBL": 370.0}}}}, {"energy_eV": 1000, "area_Å²": {"r²SCAN": 0.326, "LDA": 0.324, "PBE0": 0.326, "ωB97M-V": 0.326, "Hartree–Fock": 0.327, "MP2": 0.326, "CCSD(T)": 0.326, "ZBL": 0.293, "Kr–C": 0.327, "Molière": 0.326}, "formulas'_errors_in_%_of_r²SCAN's_area": {"ZBL": -10.1, "Kr–C": 0.2, "Molière": 0.0}, "nuclear_stopping": {"Be on Cl": {"energy_in_the_laboratory_eV": 1254, "eV_Å²": {"r²SCAN": 132.0, "ZBL": 119.0}}, "Cl on Be": {"energy_in_the_laboratory_eV": 4934, "eV_Å²": {"r²SCAN": 520.0, "ZBL": 467.0}}}}, {"energy_eV": 3000, "area_Å²": {"r²SCAN": 0.111, "LDA": 0.11, "PBE0": 0.111, "ωB97M-V": 0.111, "Hartree–Fock": 0.111, "MP2": 0.111, "CCSD(T)": 0.111, "ZBL": 0.101, "Kr–C": 0.11, "Molière": 0.105}, "formulas'_errors_in_%_of_r²SCAN's_area": {"ZBL": -8.3, "Kr–C": -0.8, "Molière": -4.7}, "nuclear_stopping": {"Be on Cl": {"energy_in_the_laboratory_eV": 3763, "eV_Å²": {"r²SCAN": 134.0, "ZBL": 123.0}}, "Cl on Be": {"energy_in_the_laboratory_eV": 14801, "eV_Å²": {"r²SCAN": 529.0, "ZBL": 485.0}}}}]}, "electronic_states": {"about": "In r²SCAN. The screening is the energy as a share of the bare nuclei's repulsion. The spin is the excess of electrons with one spin over those with the other, or 2S. Where S² is well over S(S + 1), the determinant mixes several spin states, and its spin needn't be the true ground state's. Other methods' spins are given where their lowest configuration's differs. A dipole is positive if the second atom's end is. The next configuration's energy is over the lowest's, and is given only where one that was run lies within 1 eV. It has to differ in its numbers of σ, π, δ or φ electrons, or of doubly filled orbitals.", "values": [{"distance_Å": 0.07, "screening": 0.632, "electrons": "12 σ, 9 π", "spin": 3, "S²": 3.75, "highest_filled_level_eV": -2.57, "dipole_D": 2.5, "spin_in_other_methods": {"MP2": 1, "CCSD(T)": 1}, "next_configuration_eV": 0.01, "starts_tried": 18}, {"distance_Å": 0.1, "screening": 0.537, "electrons": "12 σ, 9 π", "spin": 3, "S²": 3.75, "highest_filled_level_eV": -2.69, "dipole_D": 3.05, "next_configuration_eV": 0.43, "starts_tried": 20}, {"distance_Å": 0.125, "screening": 0.473, "electrons": "13 σ, 8 π", "spin": 1, "S²": 0.76, "highest_filled_level_eV": -2.79, "dipole_D": 3.14, "next_configuration_eV": 0.44, "starts_tried": 14}, {"distance_Å": 0.15, "screening": 0.422, "electrons": "13 σ, 8 π", "spin": 1, "S²": 0.75, "highest_filled_level_eV": -2.7, "dipole_D": 3.34, "starts_tried": 9}, {"distance_Å": 0.2, "screening": 0.344, "electrons": "13 σ, 8 π", "spin": 1, "S²": 0.75, "highest_filled_level_eV": -2.57, "dipole_D": 3.58, "starts_tried": 8}, {"distance_Å": 0.25, "screening": 0.285, "electrons": "13 σ, 8 π", "spin": 1, "S²": 0.75, "highest_filled_level_eV": -2.49, "dipole_D": 3.46, "next_configuration_eV": 0.65, "starts_tried": 8}, {"distance_Å": 0.3, "screening": 0.236, "electrons": "13 σ, 8 π", "spin": 1, "S²": 0.75, "highest_filled_level_eV": -2.44, "dipole_D": 2.96, "next_configuration_eV": 0.08, "starts_tried": 8}, {"distance_Å": 0.35, "screening": 0.193, "electrons": "12 σ, 9 π", "spin": 1, "S²": 0.75, "highest_filled_level_eV": -1.28, "dipole_D": -2.77, "next_configuration_eV": 0.34, "starts_tried": 8}, {"distance_Å": 0.4, "screening": 0.158, "electrons": "12 σ, 9 π", "spin": 1, "S²": 0.75, "highest_filled_level_eV": -1.42, "dipole_D": -2.4, "next_configuration_eV": 0.57, "starts_tried": 8}, {"distance_Å": 0.45, "screening": 0.131, "electrons": "12 σ, 9 π", "spin": 1, "S²": 0.75, "highest_filled_level_eV": -1.52, "dipole_D": -2.09, "next_configuration_eV": 0.65, "starts_tried": 6}, {"distance_Å": 0.5, "screening": 0.109, "electrons": "12 σ, 9 π", "spin": 1, "S²": 0.75, "highest_filled_level_eV": -1.59, "dipole_D": -1.84, "next_configuration_eV": 0.6, "starts_tried": 6}, {"distance_Å": 0.6, "screening": 0.0791, "electrons": "12 σ, 9 π", "spin": 1, "S²": 0.75, "highest_filled_level_eV": -1.62, "dipole_D": -1.54, "next_configuration_eV": 0.08, "starts_tried": 6}, {"distance_Å": 0.7, "screening": 0.0601, "electrons": "13 σ, 8 π", "spin": 1, "S²": 0.75, "highest_filled_level_eV": -2.85, "dipole_D": 2.25, "starts_tried": 6}, {"distance_Å": 0.8, "screening": 0.0458, "electrons": "13 σ, 8 π", "spin": 1, "S²": 0.75, "highest_filled_level_eV": -3.73, "dipole_D": 1.9, "starts_tried": 6}, {"distance_Å": 0.9, "screening": 0.0334, "electrons": "13 σ, 8 π", "spin": 1, "S²": 0.75, "highest_filled_level_eV": -4.33, "dipole_D": 1.62, "starts_tried": 5}, {"distance_Å": 1.0, "screening": 0.0224, "electrons": "13 σ, 8 π", "spin": 1, "S²": 0.75, "highest_filled_level_eV": -4.47, "dipole_D": 1.56, "starts_tried": 5}, {"distance_Å": 1.1, "screening": 0.0135, "electrons": "13 σ, 8 π", "spin": 1, "S²": 0.75, "highest_filled_level_eV": -4.52, "dipole_D": 1.48, "starts_tried": 5}, {"distance_Å": 1.2, "screening": 0.00662, "electrons": "13 σ, 8 π", "spin": 1, "S²": 0.75, "highest_filled_level_eV": -4.59, "dipole_D": 1.32, "starts_tried": 5}, {"distance_Å": 1.3, "screening": 0.00151, "electrons": "13 σ, 8 π", "spin": 1, "S²": 0.75, "highest_filled_level_eV": -4.7, "dipole_D": 1.09, "starts_tried": 5}, {"distance_Å": 1.4, "screening": -0.00216, "electrons": "13 σ, 8 π", "spin": 1, "S²": 0.75, "highest_filled_level_eV": -4.83, "dipole_D": 0.79, "starts_tried": 6}, {"distance_Å": 1.5, "screening": -0.00474, "electrons": "13 σ, 8 π", "spin": 1, "S²": 0.75, "highest_filled_level_eV": -4.98, "dipole_D": 0.44, "starts_tried": 6}]}, "convergence_with_the_basis": [{"distance_Å": 0.15, "r²SCAN_eV": {"double_zeta": 2760.0, "triple_zeta": 2751.6, "quadruple_zeta": 2751.1}, "triple_over_quadruple_in_%": 0.0}, {"distance_Å": 0.45, "r²SCAN_eV": {"double_zeta": 285.4, "triple_zeta": 284.2, "quadruple_zeta": 284.2}, "triple_over_quadruple_in_%": 0.0}, {"distance_Å": 0.9, "r²SCAN_eV": {"double_zeta": 36.76, "triple_zeta": 36.31, "quadruple_zeta": 36.28}, "triple_over_quadruple_in_%": 0.1}, {"distance_Å": 1.2, "r²SCAN_eV": {"double_zeta": 5.546, "triple_zeta": 5.398, "quadruple_zeta": 5.385}, "triple_over_quadruple_in_%": 0.2}], "against_VASP": {"about": "How close VASP's PAW files can come. These are other runs than those above: r²SCAN without spin and with Fermi smearing of 0.3 eV, for the pair and its atoms, so that both codes treat spin and occupations alike. The values are free energies. VASP had its PBE-made files, a cubic box of 11 Å and the stated cutoff. Its error is against PySCF with all electrons, and includes those of its frozen cores, its overlapping spheres, its cutoff and its box, and that of PySCF's basis. The box's reached 3.5% in tests with Cs, at 3 eV. VASP's error is given as a percentage only where the all-electron repulsion is over 3 eV. A null is a run that didn't converge or finish, as VASP's may not where its spheres overlap far.", "values": [{"distance_Å": 0.45, "all_electrons_eV": 284.2, "VASP_eV": {"Be and Cl at 400 eV": 217.3, "Be_sv and Cl at 400 eV": 251.5, "Be_sv_GW and Cl_h at 900 eV": 234.8}, "error_in_%": {"Be and Cl at 400 eV": -23.6, "Be_sv and Cl at 400 eV": -11.5, "Be_sv_GW and Cl_h at 900 eV": -17.4}}, {"distance_Å": 0.5, "all_electrons_eV": 213.2, "VASP_eV": {"Be and Cl at 400 eV": 180.9, "Be_sv and Cl at 400 eV": 191.2, "Be_sv_GW and Cl_h at 900 eV": 179.3}, "error_in_%": {"Be and Cl at 400 eV": -15.2, "Be_sv and Cl at 400 eV": -10.3, "Be_sv_GW and Cl_h at 900 eV": -15.9}}, {"distance_Å": 0.6, "all_electrons_eV": 128.9, "VASP_eV": {"Be and Cl at 400 eV": 128.3, "Be_sv and Cl at 400 eV": 115.7, "Be_sv_GW and Cl_h at 900 eV": 111.8}, "error_in_%": {"Be and Cl at 400 eV": -0.5, "Be_sv and Cl at 400 eV": -10.3, "Be_sv_GW and Cl_h at 900 eV": -13.3}}, {"distance_Å": 0.7, "all_electrons_eV": 84.24, "VASP_eV": {"Be and Cl at 400 eV": 91.09, "Be_sv and Cl at 400 eV": 74.41, "Be_sv_GW and Cl_h at 900 eV": 75.97}, "error_in_%": {"Be and Cl at 400 eV": 8.1, "Be_sv and Cl at 400 eV": -11.7, "Be_sv_GW and Cl_h at 900 eV": -9.8}}, {"distance_Å": 0.8, "all_electrons_eV": 56.52, "VASP_eV": {"Be and Cl at 400 eV": 62.45, "Be_sv and Cl at 400 eV": 49.91, "Be_sv_GW and Cl_h at 900 eV": 53.38}, "error_in_%": {"Be and Cl at 400 eV": 10.5, "Be_sv and Cl at 400 eV": -11.7, "Be_sv_GW and Cl_h at 900 eV": -5.6}}, {"distance_Å": 0.9, "all_electrons_eV": 36.82, "VASP_eV": {"Be and Cl at 400 eV": 40.27, "Be_sv and Cl at 400 eV": 33.58, "Be_sv_GW and Cl_h at 900 eV": 36.03}, "error_in_%": {"Be and Cl at 400 eV": 9.4, "Be_sv and Cl at 400 eV": -8.8, "Be_sv_GW and Cl_h at 900 eV": -2.1}}, {"distance_Å": 1.0, "all_electrons_eV": 22.47, "VASP_eV": {"Be and Cl at 400 eV": 24.1, "Be_sv and Cl at 400 eV": 21.6, "Be_sv_GW and Cl_h at 900 eV": 22.42}, "error_in_%": {"Be and Cl at 400 eV": 7.3, "Be_sv and Cl at 400 eV": -3.9, "Be_sv_GW and Cl_h at 900 eV": -0.2}}, {"distance_Å": 1.1, "all_electrons_eV": 12.5, "VASP_eV": {"Be and Cl at 400 eV": 13.12, "Be_sv and Cl at 400 eV": 12.6, "Be_sv_GW and Cl_h at 900 eV": 12.57}, "error_in_%": {"Be and Cl at 400 eV": 4.9, "Be_sv and Cl at 400 eV": 0.7, "Be_sv_GW and Cl_h at 900 eV": 0.5}}, {"distance_Å": 1.2, "all_electrons_eV": 5.883, "VASP_eV": {"Be and Cl at 400 eV": 6.032, "Be_sv and Cl at 400 eV": 6.113, "Be_sv_GW and Cl_h at 900 eV": 5.933}, "error_in_%": {"Be and Cl at 400 eV": 2.5, "Be_sv and Cl at 400 eV": 3.9, "Be_sv_GW and Cl_h at 900 eV": 0.8}}, {"distance_Å": 1.3, "all_electrons_eV": 1.628, "VASP_eV": {"Be and Cl at 400 eV": 1.608, "Be_sv and Cl at 400 eV": 1.755, "Be_sv_GW and Cl_h at 900 eV": 1.667}}, {"distance_Å": 1.4, "all_electrons_eV": -1.018, "VASP_eV": {"Be and Cl at 400 eV": -1.081, "Be_sv and Cl at 400 eV": -0.972, "Be_sv_GW and Cl_h at 900 eV": -0.983}}, {"distance_Å": 1.5, "all_electrons_eV": -2.594, "VASP_eV": {"Be and Cl at 400 eV": -2.656, "Be_sv and Cl at 400 eV": -2.587, "Be_sv_GW and Cl_h at 900 eV": -2.567}}, {"distance_Å": 1.6, "all_electrons_eV": -3.465, "VASP_eV": {"Be and Cl at 400 eV": -3.517, "Be_sv and Cl at 400 eV": -3.466, "Be_sv_GW and Cl_h at 900 eV": -3.446}}]}, "run_times": ["a free atom's levels in PySCF, in r²SCAN and then Hartree–Fock, to choose its frozen core, 2 runs (1 atoms): 2 s each on 16 vCPUs (AMD EPYC).", "all-electron runs of a free atom in PySCF: a search of its configurations in r²SCAN, and then LDA, PBE0, ωB97M-V, Hartree–Fock, MP2 and CCSD(T), 2 runs (1 atoms): 8 to 9 s each on 16 vCPUs (AMD EPYC).", "all-electron runs of the pair at each distance in PySCF: a search of its configurations in r²SCAN, and then LDA, PBE0, ωB97M-V, Hartree–Fock, MP2 and CCSD(T) (2 atoms): 712 s on 16 vCPUs (AMD EPYC).", "a search of the pair's configurations, in all-electron Hartree–Fock in PySCF (2 atoms): 36 s on 16 vCPUs (AMD EPYC).", "all-electron r²SCAN single points without spin in PySCF, of the pair and its atoms (2 atoms): 31 s on 16 vCPUs (AMD EPYC)."]}